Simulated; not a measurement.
{"material": "Sr(111) on C-ended MoC(0001) (tungsten carbide structure)", "family": "metal films on conducting carbides and nitrides", "design": {"metal": "Sr(111)", "substrate": "MoC(0001):C"}, "interface": "Sr(111) on C-ended MoC(0001) (tungsten carbide structure)", "metal_structure": "fcc", "model": "A clean film on a clean face, at 0 K. It is strained to a common cell with at least six of its atoms to a layer, and never to a smaller one or a multiple of that, even where the two lattices match, so it usually meets the face at many different sites. The work of adhesion is the work to part them, or twice the metal's surface energy if that is less. The contact angle follows from it by the Young–Dupré equation.", "method": "r²SCAN+rVV10 with PAW at 450 eV, in the DFT code. The learned potential PET-MAD searched for the face's reconstruction and the film's placing, and DFT relaxed the lowest that it found, with the ceramic's lower half held and the film's outer layers rigid. There is no dipole correction. Each material's crystal and surface energy, and an insulator's band edges, were calculated once beforehand, and aren't among this design's timed runs.", "check_against_measurements": {"summary": "The work of adhesion was compared with published wetting, mostly read at second hand (Samsonov 1980, Xiao 1996, Nicholas 1998, Frage 2002, and others). Nearly all is of liquid drops, whose works were divided by 0.78, the median ratio of the liquids' measured tensions to the calculated surface energies. Only six pairs on these crystals were scored, too few for a verdict. Changes between Ag, Cu, Co and Ni on TiN were 0.89 J/m² off, against 1.68 for predicting none. The one change of substrate was 2.7 J/m² off, against a single doubtful angle for Co on ZrN, so the least change is supported only for a change of metal. On TiN and TiC, Ag, Cu, Co and Sn came out 0.5 to 1.2 J/m² too high. Pairs that reacted in the laboratory or were disputed were left out, though some are allowed here, such as Co on TiC. The angle was not scored, and the height is unchecked. Those six are all on the rock salt structure. Two that were found later, Cu on Mo₂C and Ag on Ti₂SnC, were missed by 0.1 and 0.2 J/m². The second was calculated to wet fully, so its value is just twice silver's surface energy. The other structures are unchecked, as are films of Sb, Bi and compounds.", "properties": {"work of adhesion": {"bar": "missed, with an error in a change of 1.30 J/m² where at most 0.45 was allowed, on 4 independent changes where 8 were needed", "least_change_taken_as_resolved": "1.5 J/m²"}}}, "warnings": ["This face's ending names its highest atoms, or an ionic crystal's highest cation, which needn't make up its whole outer plane."], "caution": "Some of these results are doubtful; see the notes after them.", "work_of_adhesion_J_per_m2": 0.86, "work_to_part_J_per_m2": 3.32, "work_to_part_before_sides_relax_J_per_m2": 3.72, "work_to_part_by_PET_MAD_J_per_m2": 3.84, "given_back_as_sides_relax_J_per_m2": {"film": 0.24, "ceramic": 0.15}, "contact_angle_degrees": 0, "metal_surface_energy_J_per_m2": 0.43, "ceramic_surface_energy_mean_of_both_faces_J_per_m2": 5.04, "first_layer_above_highest_ceramic_atom_angstrom": 1.77, "first_layer_to_nearest_ceramic_atom": {"Sr–Mo": {"least_angstrom": 3.32, "mean_angstrom": 3.39, "film_atoms": 7, "film_atoms_near_the_least": 7, "near_means_within_angstrom": 0.35}, "Sr–C": {"least_angstrom": 2.39, "mean_angstrom": 2.45, "film_atoms": 7, "film_atoms_near_the_least": 7, "near_means_within_angstrom": 0.35}}, "in_the_top_angstrom_of_a_cell_of_the_bare_face": "1 C", "area_angstrom2": 117.0, "film_principal_strains": [0.0243, 0.0243], "angle_as_laid_between_film_shortest_in_plane_bond_and_face_shortest_repeat_degrees": 19.1, "k_mesh": [3, 3, 1], "crystals": ["MoC is indexed in P-6m2, with a = 2.906 Å, c = 2.815 Å, as DFT relaxed it. It started from the Materials Project's entry mp-2305, which PET-MAD relaxed first."], "structure_relaxed_by_PET_MAD": {"cell_angstrom": [[11.624, 0.0, 0.0], [-5.812, 10.067, 0.0], [0.0, 0.0, 30.617]], "elements": ["Mo", "Mo", "Mo", "Mo", "Mo", "Mo", "Mo", "Mo", "Mo", "Mo", "Mo", "Mo", "Mo", "Mo", "Mo", "Mo", "C", "C", "C", "C", "C", "C", "C", "C", "C", "C", "C", "C", "C", "C", "C", "C", "Mo", "Mo", "Mo", "Mo", "Mo", "Mo", "Mo", "Mo", "Mo", "Mo", "Mo", "Mo", "Mo", "Mo", "Mo", "Mo", "C", "C", "C", "C", "C", "C", "C", "C", "C", "C", "C", "C", "C", "C", "C", "C", "Mo", "Mo", "Mo", "Mo", "Mo", "Mo", "Mo", "Mo", "Mo", "Mo", "Mo", "Mo", "Mo", "Mo", "Mo", "Mo", "C", "C", "C", "C", "C", "C", "C", "C", "C", "C", "C", "C", "C", "C", "C", "C", "Sr", "Sr", "Sr", "Sr", "Sr", "Sr", "Sr", "Sr", "Sr", "Sr", "Sr", "Sr", "Sr", "Sr", "Sr", "Sr", "Sr", "Sr", "Sr", "Sr", "Sr", "Sr", "Sr", "Sr", "Sr", "Sr", "Sr", "Sr"], "positions_angstrom": [[0.0, 0.0, 5.5], [-1.453, 2.517, 5.5], [-2.906, 5.034, 5.5], [-4.359, 7.55, 5.5], [2.906, 0.0, 5.5], [1.453, 2.517, 5.5], [0.0, 5.034, 5.5], [-1.453, 7.55, 5.5], [5.812, 0.0, 5.5], [4.359, 2.517, 5.5], [2.906, 5.034, 5.5], [1.453, 7.55, 5.5], [8.718, 0.0, 5.5], [7.265, 2.517, 5.5], [5.812, 5.034, 5.5], [4.359, 7.55, 5.5], [0.0, 1.678, 6.826], [-1.453, 4.194, 6.826], [-2.906, 6.711, 6.826], [-4.359, 9.228, 6.826], [2.906, 1.678, 6.826], [1.453, 4.194, 6.826], [0.0, 6.711, 6.826], [-1.453, 9.228, 6.826], [5.812, 1.678, 6.826], [4.359, 4.194, 6.826], [2.906, 6.711, 6.826], [1.453, 9.228, 6.826], [8.718, 1.678, 6.826], [7.265, 4.194, 6.826], [5.812, 6.711, 6.826], [4.359, 9.228, 6.826], [0.0, 0.0, 8.279], [-1.453, 2.517, 8.279], [-2.906, 5.033, 8.279], [-4.359, 7.55, 8.279], [2.906, 0.0, 8.279], [1.453, 2.517, 8.279], [-0.0, 5.033, 8.279], [-1.453, 7.55, 8.279], [5.812, 0.0, 8.279], [4.359, 2.517, 8.279], [2.906, 5.033, 8.279], [1.453, 7.55, 8.279], [8.718, 0.0, 8.279], [7.265, 2.517, 8.279], [5.812, 5.033, 8.279], [4.359, 7.55, 8.279], [0.004, 1.68, 9.628], [-1.45, 4.199, 9.614], [-2.908, 6.71, 9.645], [-4.357, 9.225, 9.613], [2.906, 1.679, 9.627], [1.452, 4.196, 9.635], [0.003, 6.709, 9.646], [-1.452, 9.232, 9.645], [5.812, 1.677, 9.636], [4.36, 4.195, 9.669], [2.907, 6.713, 9.626], [1.449, 9.23, 9.613], [8.715, 1.68, 9.628], [7.266, 4.195, 9.626], [5.814, 6.713, 9.634], [4.36, 9.225, 9.629], [5.806, 10.069, 11.149], [10.174, 2.507, 11.148], [8.722, 5.04, 11.147], [7.272, 7.537, 11.146], [-2.897, 10.06, 11.147], [1.447, 2.513, 11.13], [0.009, 5.041, 11.147], [-1.451, 7.548, 11.214], [-0.01, 10.069, 11.144], [4.364, 2.523, 11.212], [2.914, 5.024, 11.211], [1.448, 7.546, 11.148], [2.916, 10.07, 11.148], [7.273, 2.509, 11.131], [5.806, 5.03, 11.21], [4.363, 7.557, 11.13], [0.029, 1.689, 12.33], [-1.446, 4.152, 12.255], [-2.907, 6.694, 12.401], [-4.393, 9.241, 12.253], [2.899, 1.641, 12.298], [1.423, 4.199, 12.326], [0.019, 6.714, 12.402], [-1.459, 9.237, 12.399], [5.827, 1.645, 12.33], [4.364, 4.194, 12.503], [2.885, 6.732, 12.297], [1.488, 9.248, 12.25], [8.697, 1.692, 12.331], [7.3, 4.201, 12.296], [5.838, 6.732, 12.326], [4.361, 9.196, 12.334], [10.29, 5.429, 14.218], [6.342, 3.142, 14.243], [14.1, 3.018, 14.238], [8.295, 8.513, 14.218], [15.915, 6.433, 14.242], [4.366, 10.905, 14.18], [11.958, 8.708, 14.22], [13.554, 4.751, 18.138], [9.355, 3.226, 18.129], [16.829, 1.776, 18.142], [10.241, 7.571, 18.21], [6.144, 6.096, 18.112], [6.918, 10.494, 18.137], [14.429, 8.976, 18.124], [16.07, 4.254, 21.614], [11.919, 2.816, 21.614], [7.767, 1.378, 21.614], [12.749, 7.13, 21.614], [8.598, 5.692, 21.614], [9.428, 10.006, 21.614], [5.276, 8.568, 21.614], [11.088, 5.213, 25.116], [6.937, 3.775, 25.116], [14.409, 2.337, 25.116], [7.767, 8.089, 25.116], [15.24, 6.651, 25.116], [4.446, 10.965, 25.116], [11.919, 9.527, 25.116]]}, "structure_relaxed_by_DFT": {"cell_angstrom": [[11.624, 0.0, 0.0], [-5.812, 10.067, 0.0], [0.0, 0.0, 30.617]], "elements": ["Mo", "Mo", "Mo", "Mo", "Mo", "Mo", "Mo", "Mo", "Mo", "Mo", "Mo", "Mo", "Mo", "Mo", "Mo", "Mo", "C", "C", "C", "C", "C", "C", "C", "C", "C", "C", "C", "C", "C", "C", "C", "C", "Mo", "Mo", "Mo", "Mo", "Mo", "Mo", "Mo", "Mo", "Mo", "Mo", "Mo", "Mo", "Mo", "Mo", "Mo", "Mo", "C", "C", "C", "C", "C", "C", "C", "C", "C", "C", "C", "C", "C", "C", "C", "C", "Mo", "Mo", "Mo", "Mo", "Mo", "Mo", "Mo", "Mo", "Mo", "Mo", "Mo", "Mo", "Mo", "Mo", "Mo", "Mo", "C", "C", "C", "C", "C", "C", "C", "C", "C", "C", "C", "C", "C", "C", "C", "C", "Sr", "Sr", "Sr", "Sr", "Sr", "Sr", "Sr", "Sr", "Sr", "Sr", "Sr", "Sr", "Sr", "Sr", "Sr", "Sr", "Sr", "Sr", "Sr", "Sr", "Sr", "Sr", "Sr", "Sr", "Sr", "Sr", "Sr", "Sr"], "positions_angstrom": [[0.0, 0.0, 5.5], [-1.453, 2.517, 5.5], [-2.906, 5.034, 5.5], [-4.359, 7.55, 5.5], [2.906, 0.0, 5.5], [1.453, 2.517, 5.5], [0.0, 5.034, 5.5], [-1.453, 7.55, 5.5], [5.812, 0.0, 5.5], [4.359, 2.517, 5.5], [2.906, 5.034, 5.5], [1.453, 7.55, 5.5], [8.718, 0.0, 5.5], [7.265, 2.517, 5.5], [5.812, 5.034, 5.5], [4.359, 7.55, 5.5], [0.0, 1.678, 6.826], [-1.453, 4.194, 6.826], [-2.906, 6.711, 6.826], [-4.359, 9.228, 6.826], [2.906, 1.678, 6.826], [1.453, 4.194, 6.826], [0.0, 6.711, 6.826], [-1.453, 9.228, 6.826], [5.812, 1.678, 6.826], [4.359, 4.194, 6.826], [2.906, 6.711, 6.826], [1.453, 9.228, 6.826], [8.718, 1.678, 6.826], [7.265, 4.194, 6.826], [5.812, 6.711, 6.826], [4.359, 9.228, 6.826], [0.0, 0.0, 8.279], [-1.453, 2.517, 8.279], [-2.906, 5.033, 8.279], [-4.359, 7.55, 8.279], [2.906, 0.0, 8.279], [1.453, 2.517, 8.279], [0.0, 5.033, 8.279], [-1.453, 7.55, 8.279], [5.812, 0.0, 8.279], [4.359, 2.517, 8.279], [2.906, 5.033, 8.279], [1.453, 7.55, 8.279], [8.718, 0.0, 8.279], [7.265, 2.517, 8.279], [5.812, 5.033, 8.279], [4.359, 7.55, 8.279], [0.004, 1.681, 9.622], [-1.45, 4.19, 9.619], [-2.903, 6.713, 9.636], [-4.364, 9.229, 9.619], [2.912, 1.678, 9.627], [1.456, 4.199, 9.63], [-0.001, 6.713, 9.636], [-1.452, 9.227, 9.636], [5.808, 1.678, 9.63], [4.36, 4.195, 9.656], [2.904, 6.707, 9.627], [1.458, 9.233, 9.618], [8.715, 1.68, 9.622], [7.264, 4.2, 9.627], [5.815, 6.708, 9.63], [4.36, 9.225, 9.622], [5.802, 10.075, 11.139], [10.172, 2.504, 11.139], [8.717, 5.043, 11.128], [7.27, 7.541, 11.128], [-2.896, 10.066, 11.128], [1.454, 2.52, 11.114], [0.008, 5.043, 11.128], [-1.452, 7.551, 11.24], [-0.01, 10.07, 11.128], [4.365, 2.528, 11.192], [2.914, 5.026, 11.192], [1.448, 7.545, 11.128], [2.92, 10.075, 11.139], [7.264, 2.517, 11.114], [5.802, 5.033, 11.191], [4.362, 7.55, 11.114], [0.044, 1.707, 12.284], [-1.448, 4.146, 12.209], [-2.916, 6.696, 12.366], [-4.402, 9.252, 12.209], [2.907, 1.635, 12.25], [1.414, 4.217, 12.275], [0.023, 6.71, 12.366], [-1.459, 9.249, 12.366], [5.816, 1.634, 12.275], [4.361, 4.196, 12.462], [2.869, 6.736, 12.25], [1.496, 9.257, 12.207], [8.674, 1.702, 12.285], [7.306, 4.218, 12.249], [5.852, 6.738, 12.274], [4.363, 9.179, 12.285], [10.244, 5.429, 14.23], [6.317, 3.142, 14.236], [14.1, 3.036, 14.236], [8.299, 8.556, 14.231], [15.926, 6.412, 14.236], [4.365, 10.91, 14.193], [11.985, 8.676, 14.231], [13.552, 4.798, 18.01], [9.389, 3.245, 18.017], [16.804, 1.784, 18.013], [10.233, 7.586, 18.12], [6.165, 6.113, 17.997], [6.897, 10.488, 18.016], [14.414, 9.025, 18.016], [16.056, 4.238, 21.53], [11.905, 2.8, 21.53], [7.753, 1.362, 21.53], [12.735, 7.115, 21.53], [8.584, 5.677, 21.53], [9.414, 9.991, 21.53], [5.263, 8.553, 21.53], [11.074, 5.197, 25.032], [6.923, 3.759, 25.032], [14.396, 2.321, 25.032], [7.753, 8.073, 25.032], [15.226, 6.635, 25.032], [4.432, 10.95, 25.032], [11.905, 9.512, 25.032]]}, "work_of_adhesion_is_capped": "The calculated work to part is larger than the metal's own work of cohesion, so the work of adhesion is the latter. The work to part is the interface's, and a margin of under about 0.1 J/m² doesn't settle which would break first.", "notes_on_the_results": {"warnings": ["The first layer's atoms have moved sideways against one another by 0.7 Å in rms, so that layer has turned or rearranged under the rest of the film, and the results are for that structure. In PET-MAD this placing takes 3.84 J/m² to part, against a median of 3.84 for all 16.", "The ceramic's top, from which the height is taken, is at its highest C, and 0.23 Å above the bare face's. Of the atoms in its outer 1 Å, 4 of 16 C have risen by 0.13 to 0.23 Å. The rest have kept their heights within 0.1 Å."]}, "run_times": ["search of a film's placings with PET-MAD (124 atoms): 196 s on 16 vCPUs (AMD EPYC).", "r²SCAN+rVV10 relaxation of a slab, 5 runs (28 to 124 atoms): 21 to 497 s each on 16 vCPUs (AMD EPYC, Intel Xeon)."]}